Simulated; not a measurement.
{"material": "amorphous Hf₇₃Al₂₇ oxide", "family": "amorphous high-κ oxides", "design": {"base": "Hf", "second": "Al", "second_percent": 27, "third": null, "third_percent": 0, "fourth": null, "fourth_percent": 0, "nitrogen": 0}, "nominal_atomic_percent": {"Al": 9.42, "Hf": 25.48, "O": 65.1}, "method": "One cell of this glass, which learned potentials quenched from the melt and DFT then relaxed. One cell's values scatter about the glass's. Springs kept the hot anions from pairing. So fast a quench leaves more disorder than a real glass has, and the composition may really crystallise or unmix. VASP then calculated the cells in r²SCAN+rVV10 at one k-point, without spin. A learned potential proposes how the ions follow a strain or a field, and directions in which it slides are pinned. That can leave one cell's modulus a fifth too high. The moduli are Voigt's averages, an upper bound. Neighbours are counted within 1.32 times the cation's usual distance to its three nearest anions, and their means are over the cations. The mean bond length averages each kind of bond's median. The formation energy is from the elements' crystals and molecules, with no correction. The electrons' responses are plain r²SCAN's. The spectrum is of independent electrons on a finer mesh, with the empty bands raised by HSE06's shift. Tauc's line is fitted where α is 30,000 to 200,000 per cm, and no gap is given where it ends well below the cells' lowest transitions. The index is at 633 nm, from ε∞ in a finite field, with that spectrum's dispersion.", "check_against_measurements": {"summary": "Against measurements on dense films and bulk glasses of oxides and oxynitrides, this method's mean error, and its root-mean-square error in a change, were: density 1% low and 5% (45 cases); Young's modulus 18% low and 21% (29 cases); index 1% high and 3% (34 cases); dielectric constant κ 3% low and 37% (76 cases); Tauc gap 13% low and 23% (31 cases, and 1 with no value). Over amorphous materials of all sorts, they were 1% high and 2% for 50 bond lengths, and 1% high and 13% for 53 coordination numbers. No formation energy or thermal conductivity was compared.", "properties": {"density": {"bar": "met", "least_change_taken_as_resolved": "12%"}, "Young's modulus": {"bar": "missed, with an error in a change of 21% (23% among films), against a bar of 11% and 64% for predicting no change", "least_change_taken_as_resolved": "26%"}, "refractive index": {"bar": "missed, with an error in a change of 4.1% among films, against a bar of 3.5% and 19% for predicting no change", "least_change_taken_as_resolved": "7%"}, "dielectric constant κ": {"bar": "missed, with an error in a change of 37% (45% among films), against a bar of 15% and 90% for predicting no change", "least_change_taken_as_resolved": "57%"}, "Tauc gap": {"bar": "missed, with an error in a change of 23%, against a bar of 9% and 39% for predicting no change", "least_change_taken_as_resolved": "26%"}, "mean bond length": {"bar": "missed, with an error in a change of 2.7% among films, against a bar of 2% and 22% for predicting no change", "least_change_taken_as_resolved": "4%"}, "mean coordination number": {"bar": "missed, with an error in a change of 13% (15% among films), against a bar of 10% and 69% for predicting no change", "least_change_taken_as_resolved": "17%"}}}, "atoms_in_the_cell": {"Al": 10, "Hf": 25, "O": 65}, "density_g_per_cm3": 7.864, "youngs_modulus_gpa": 167.2, "mean_coordination": 5.829, "mean_bond_length_angstrom": 2.033, "formation_energy_ev_per_atom": -3.607, "bulk_modulus_gpa": 132.216, "shear_modulus_gpa": 64.845, "failures": [], "structure_from_the_learned_potential": {"cubic_cell_side_angstrom": 10.707, "positions_angstrom": {"Al": [[6.251, 0.691, 6.232], [4.964, 4.469, 0.062], [5.873, 8.573, 2.546], [8.724, 8.733, 1.797], [8.548, 9.631, 4.82], [8.507, 3.521, 1.537], [6.239, 8.408, 5.768], [0.299, 6.743, 1.088], [3.103, 8.463, 1.673], [0.737, 3.982, 2.699]], "Hf": [[9.936, 9.289, 9.828], [5.958, 5.776, 8.314], [5.9, 2.879, 3.266], [7.778, 6.093, 3.763], [7.779, 3.285, 6.027], [0.254, 1.587, 5.027], [9.919, 4.597, 9.244], [2.838, 10.104, 9.477], [2.51, 6.801, 9.486], [8.562, 6.748, 6.972], [3.01, 3.108, 5.604], [2.936, 6.954, 6.289], [0.559, 8.991, 6.799], [9.252, 0.854, 2.547], [3.782, 9.888, 4.92], [4.688, 2.112, 8.679], [0.769, 7.51, 3.944], [7.987, 1.941, 9.218], [2.473, 1.038, 2.56], [7.779, 6.408, 0.295], [5.052, 0.616, 0.661], [4.331, 5.757, 3.203], [0.292, 4.79, 5.69], [0.587, 1.494, 8.279], [2.045, 3.828, 0.008]], "O": [[10.197, 8.889, 4.978], [9.054, 3.031, 7.917], [9.686, 10.18, 1.053], [1.126, 2.687, 6.7], [5.883, 9.752, 1.278], [4.259, 3.061, 7.055], [1.267, 3.294, 4.277], [5.684, 3.922, 9.16], [6.652, 7.471, 7.309], [3.419, 5.402, 10.706], [1.103, 5.104, 1.343], [0.258, 0.279, 6.569], [7.066, 4.939, 6.813], [7.819, 7.849, 5.051], [5.587, 9.249, 4.139], [3.147, 9.786, 2.88], [9.352, 0.528, 9.179], [3.886, 2.879, 10.465], [9.631, 8.357, 7.881], [2.908, 0.252, 0.601], [8.532, 3.435, 10.491], [1.626, 7.642, 2.074], [5.28, 4.348, 1.837], [0.459, 2.916, 9.74], [9.661, 3.173, 5.354], [3.952, 6.27, 8.056], [2.354, 4.941, 6.155], [2.872, 6.654, 4.224], [9.728, 5.829, 0.143], [9.891, 7.494, 2.403], [7.251, 9.99, 6.061], [8.061, 5.954, 8.95], [8.193, 9.829, 3.063], [4.591, 0.283, 6.359], [8.404, 8.295, 0.03], [0.869, 10.154, 8.861], [9.14, 0.741, 4.585], [2.231, 8.224, 7.94], [3.237, 8.399, 10.588], [9.114, 5.781, 5.241], [2.667, 1.133, 4.644], [0.609, 7.844, 10.347], [7.29, 7.549, 2.172], [4.684, 0.063, 9.323], [4.509, 7.488, 2.116], [10.089, 5.397, 7.452], [5.828, 6.355, 4.219], [5.914, 6.057, 10.39], [0.527, 0.74, 3.098], [7.271, 4.134, 4.181], [4.469, 8.246, 6.062], [0.403, 5.523, 3.752], [6.494, 1.929, 5.005], [4.579, 1.514, 2.447], [1.236, 5.269, 9.345], [0.818, 6.942, 6.013], [2.567, 1.336, 8.636], [7.976, 5.132, 1.919], [2.067, 8.91, 5.321], [6.725, 1.789, 7.568], [4.253, 3.848, 4.173], [1.933, 2.825, 1.778], [9.968, 2.98, 2.313], [6.329, 1.659, 10.298], [7.551, 2.111, 2.145]]}}, "structure_relaxed_by_dft": {"cubic_cell_side_angstrom": 10.682, "positions_angstrom": {"Al": [[6.221, 0.689, 6.22], [4.958, 4.458, 0.056], [5.859, 8.549, 2.54], [8.695, 8.714, 1.79], [8.516, 9.612, 4.817], [8.488, 3.51, 1.535], [6.216, 8.382, 5.764], [0.294, 6.726, 1.094], [3.097, 8.435, 1.668], [0.743, 3.975, 2.691]], "Hf": [[9.908, 9.264, 9.805], [5.947, 5.751, 8.285], [5.879, 2.87, 3.261], [7.765, 6.074, 3.754], [7.77, 3.258, 6.007], [0.257, 1.584, 5.001], [9.896, 4.594, 9.223], [2.834, 10.069, 9.421], [2.508, 6.783, 9.475], [8.544, 6.726, 6.953], [3.012, 3.085, 5.6], [2.925, 6.935, 6.283], [0.554, 8.981, 6.796], [9.219, 0.85, 2.537], [3.762, 9.868, 4.905], [4.679, 2.103, 8.643], [0.761, 7.498, 3.945], [7.967, 1.939, 9.192], [2.465, 1.028, 2.532], [7.752, 6.392, 0.295], [5.032, 0.614, 0.649], [4.305, 5.737, 3.19], [0.303, 4.777, 5.679], [0.569, 1.499, 8.256], [2.044, 3.81, 0.001]], "O": [[10.159, 8.872, 4.988], [9.061, 3.008, 7.889], [9.668, 10.153, 1.053], [1.13, 2.693, 6.679], [5.872, 9.729, 1.276], [4.287, 3.1, 7.034], [1.279, 3.29, 4.265], [5.702, 3.895, 9.148], [6.626, 7.445, 7.298], [3.411, 5.39, 0.007], [1.1, 5.09, 1.331], [0.26, 0.292, 6.551], [7.077, 4.917, 6.793], [7.791, 7.826, 5.043], [5.57, 9.228, 4.132], [3.141, 9.754, 2.872], [9.327, 0.525, 9.16], [3.884, 2.864, 10.436], [9.603, 8.332, 7.868], [2.88, 0.251, 0.589], [8.52, 3.425, 10.466], [1.62, 7.617, 2.073], [5.27, 4.336, 1.829], [0.454, 2.902, 9.731], [9.647, 3.169, 5.332], [3.938, 6.247, 8.034], [2.362, 4.929, 6.128], [2.865, 6.656, 4.218], [9.701, 5.822, 0.148], [9.86, 7.478, 2.405], [7.224, 9.965, 6.06], [8.047, 5.93, 8.928], [8.166, 9.803, 3.061], [4.554, 0.308, 6.357], [8.373, 8.279, 0.025], [0.858, 10.137, 8.836], [9.107, 0.741, 4.577], [2.232, 8.219, 7.935], [3.224, 8.386, 10.566], [9.118, 5.783, 5.214], [2.651, 1.128, 4.629], [0.609, 7.824, 10.325], [7.272, 7.526, 2.171], [4.677, 0.057, 9.29], [4.502, 7.465, 2.106], [10.066, 5.381, 7.427], [5.807, 6.331, 4.207], [5.888, 6.046, 10.352], [0.52, 0.744, 3.078], [7.263, 4.117, 4.177], [4.449, 8.237, 6.057], [0.417, 5.508, 3.735], [6.469, 1.911, 4.983], [4.559, 1.507, 2.442], [1.229, 5.255, 9.319], [0.819, 6.929, 6.013], [2.562, 1.335, 8.599], [7.953, 5.116, 1.913], [2.047, 8.902, 5.316], [6.708, 1.784, 7.544], [4.243, 3.842, 4.164], [1.942, 2.829, 1.777], [9.944, 2.974, 2.32], [6.319, 1.645, 10.271], [7.525, 2.106, 2.134]]}}, "run_times": ["melt and quench on the learned potential PET-MAD-S 1.6, 6 runs (98 to 103 atoms): 4,710 to 4,910 s each on 4 vCPUs (AMD EPYC).", "r²SCAN+rVV10 relaxation in VASP, 6 runs (98 to 103 atoms): 224 to 498 s each on 16 vCPUs (AMD EPYC, Intel Xeon).", "r²SCAN response to a field in VASP, 4 runs (98 to 103 atoms): 670 to 1,364 s each on 16 vCPUs (AMD EPYC, Intel Xeon).", "r²SCAN+rVV10 force constants in VASP, 4 runs (98 to 103 atoms): 366 to 830 s each on 16 vCPUs (AMD EPYC).", "r²SCAN+rVV10 elastic constants in VASP, 6 runs (98 to 103 atoms): 756 to 1,774 s each on 16 vCPUs (AMD EPYC, Intel Xeon).", "HSE06 levels in VASP, 4 runs (98 to 103 atoms): 146 to 325 s each on 16 vCPUs (AMD EPYC, Intel Xeon).", "r²SCAN optical spectrum in VASP, 4 runs (98 to 103 atoms): 541 to 836 s each on 16 vCPUs (AMD EPYC, Intel Xeon)."]}